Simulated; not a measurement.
{"what": "The least recoil energy that knocks HfF off a surface, as in sputtering and in the ion step of plasma atomic layer etching", "surface": "a rearranged form of bare monoclinic HfO₂(001), then modified (O replaced by 2 F: 6 in the cell, or 5.7 per nm²)", "kick": "It's given to the group HfF, led by its Hf, along the outward normal. All its atoms get the same velocity, whereas a real collision usually hits one. Of a recoil of the Hf alone, only 90% would be the motion of the group as a whole, so its threshold could be quite different.", "series": "Other records change the material, its ending, the modifier, its coverage, the kicked atoms or the angle.", "method": "Born–Oppenheimer molecular dynamics in plane-wave PAW DFT, with r²SCAN in VASP, a cutoff of 400 eV and no dipole correction. It has Γ alone, Gaussian smearing of 0.08 eV, whose free energy it follows, and the PAW files F, Hf_pv and O.", "search": "The kicked atoms are given one common velocity, and the rest start still, at 0 K. Velocity Verlet moves them on VASP's forces, with no thermostat and a time step that keeps each move under about 0.1 Å. As bonds stretch, the electrons are solved again from spin-polarised starts, and a lower state is taken. A trial near the threshold then goes back to about where that state became the lower. The energy that it still gains is added to the outward motion of the kicked atoms and their ligands. A trial ends once the leading atom has turned back, or has come clear, with whatever it carries, by 2.5 Å more than the covalent radii's sum and at least 4 Å, or by 0.8 Å less once it's over the whole slab and pulled by under 0.2 eV/Å. One that does neither in 1.6 ps or 700 steps, or that nears the slab's next image, counts as not leaving. One that is clear counts as leaving if it has energy to spare. That is its kinetic energy along the normal, less the binding that remains and the numerical drift of the total energy, of which a hot molecule, or one with atoms that weren't kicked, is charged only its rise's share. The binding comes from the slab and the fragment calculated apart, each neutral and as it stands. Kicks are tried until one that takes it off and one that doesn't lie within 6%. That assumes that a stronger kick never does less, which can fail where the atom runs into others or can take them with it. Where that seemed likely, a weaker kick was tried too.", "limits": "This is one site and one direction, and counts only the first flight. What leaves is taken to be neutral, and the electrons stay in their lowest state that was found. Their total spin is free to change, which a real flight may be too quick for, and would then cost more. There are no vibrations, which would spread the threshold, and no spin–orbit coupling, which would lower it for a heavy open-shell atom. It isn't the ion energy at which sputtering begins, since an ion passes on only part of its energy, and that has to be turned outwards.", "check_against_measurements": "Three thresholds in r²SCAN were checked against electron-beam damage. A threshold's largest part is the energy to free an atom, which was checked by 24 elements' cohesive energies, without zero-point or spin–orbit terms. In r²SCAN those are a mean of 0.36 eV (6%) off, and the differences between elements 0.51 eV (25%), of which 94% have the right sign. The three thresholds meet the marks that were set beforehand, and those differences miss theirs, of 20%. Neither check has a surface of this sort, so it's unchecked.", "slab": "Hf₃₂F₁₂O₅₈, over 106 Å². The slab was cut from the bulk crystal, with 4 trilayers, of which the lowest is held. Its back is bare and relaxed. All that, and any count in its name, describes the surface as it was first made. A further search with nothing added, on learned potentials and then in DFT, found a rearranged form, which is the start here. Its energy against the first, in eV a cell, is -0.35 in r²SCAN+rVV10, -0.07 in RPBE and -0.15 in rev-vdW-DF2. Back bonds broken: 2 Hf–O. New ones: 2 Hf–O. A real surface needn't have this form. The modified layer is the lowest, in r²SCAN+rVV10 in our DFT code, of those that learned potentials proposed after 14,678 trial structures. A plasma leaves a layer that is less ordered, and often thicker. Its lattice is r²SCAN+rVV10's, from our DFT code. Its free atoms were relaxed in r²SCAN in VASP, to a largest force of 0.04 eV/Å.", "threshold_in_r²SCAN": {"eV": 12.2, "between_eV": [11.93, 12.41], "found": "as the middle of those two kicks, to within 2.0%", "the_Hf_leaves_just_above_it_as": "HfF₄"}, "the_kicked_atoms": {"about": "In r²SCAN, before the kick. Bonds are judged by distance, up to 1.25 times the covalent radii's sum, but none is counted between a compound's cations, and only one for an H on a non-metal. Bader's charges scatter by about 0.1 e between like atoms.", "kicked_mass_Da": 197.5, "depth_of_the_Hf_under_the_highest_atom_Å": 1.69, "bonds_to_the_rest_Å": {"Hf–O": [2.04, 2.22, 2.43], "Hf–F": [2.05, 2.07, 2.09]}, "bonds_within_the_group_Å": {"Hf–F": [1.89]}, "Bader_charges_e": {"the_kicked_Hf": 2.74, "the_whole_group": 2.07, "mean_of_the_atoms_that_hold_it": {"F": -0.73, "O": -1.33}}, "the_slab's_gap_on_these_k_points_eV": 4.28}, "frozen_removal_energy": {"about": "The energy to take the kicked atoms far away with every atom frozen, theirs and the slab's, as single points on the r²SCAN structure. The slab and the free atoms are each neutral, and each the lowest that a few starting spins led to. The other methods start from r²SCAN's electronic states, and only rVV10 has long-range dispersion. Nothing relaxes, so it's more than a desorption energy.", "eV": {"r²SCAN": 20.83, "r²SCAN+rVV10": 21.21, "PBEsol": 20.3, "RPBE": 18.16, "HSE06": 21.08}, "the_methods": "agree that it costs energy", "spread_eV": 3.05, "spread_%_of_r²SCAN's": 14.6, "moments_in_r²SCAN_μB": {"free HfF": 1, "the slab that is left": 2.92}}, "trials_in_r²SCAN": [{"kick_eV": 10.61, "outcome": "the Hf turned back", "after_fs": 345, "steps_calculated": 117, "highest_rise_of_the_group's_centre_Å": 3.2, "drift_of_the_total_energy_%_of_the_kick": 7.0}, {"kick_eV": 11.47, "outcome": "the Hf turned back", "after_fs": 449, "steps_calculated": 154, "highest_rise_of_the_group's_centre_Å": 3.72, "drift_of_the_total_energy_%_of_the_kick": 8.3}, {"kick_eV": 11.93, "outcome": "the Hf turned back", "after_fs": 485, "steps_calculated": 167, "highest_rise_of_the_group's_centre_Å": 4.1, "drift_of_the_total_energy_%_of_the_kick": 7.8}, {"kick_eV": 12.41, "outcome": "HfF₄ leaves", "after_fs": 351, "steps_calculated": 123, "highest_rise_of_the_group's_centre_Å": 4.8, "binding_that_remains_eV": 0.09, "spare_eV": 0.26, "drift_of_the_total_energy_%_of_the_kick": 6.0}, {"kick_eV": 13.7, "outcome": "HfF₄ leaves", "after_fs": 219, "steps_calculated": 78, "highest_rise_of_the_group's_centre_Å": 4.41, "binding_that_remains_eV": 0.09, "spare_eV": 2.14, "drift_of_the_total_energy_%_of_the_kick": 4.0}, {"kick_eV": 17.68, "outcome": "HfF₄ leaves", "after_fs": 149, "steps_calculated": 65, "highest_rise_of_the_group's_centre_Å": 4.16, "kinetic_energy_along_the_normal_eV": 7.35, "binding_that_remains_eV": 0.09, "spare_eV": 6.93, "drift_of_the_total_energy_%_of_the_kick": 2.7}, {"kick_eV": 29.47, "outcome": "HfF₄ leaves", "after_fs": 109, "steps_calculated": 66, "highest_rise_of_the_group's_centre_Å": 4.44, "kinetic_energy_along_the_normal_eV": 17.97, "binding_that_remains_eV": 0.05, "spare_eV": 17.64, "drift_of_the_total_energy_%_of_the_kick": 1.3}], "the_slowest_flight_that_left": {"about": "In r²SCAN, after the kick of 12.41 eV. The rise, the kinetic energy and the pull are along the normal, for the centre of mass of the kicked atoms with any ligands that hung on them, less any that have broken away. Their moment is that within the PAW spheres, which hold only part of it.", "columns": ["fs", "rise_Å", "kinetic_energy_eV", "the_cell's_potential_energy_eV", "pull_back_eV_per_Å", "moment_μB"], "rows": [[15.74, 0.54, 11.14, 1.09, 3.65, 0.0], [32.63, 1.07, 9.03, 2.22, 4.34, 0.0], [49.09, 1.53, 6.87, 3.63, 4.99, 0.0], [69.67, 2.01, 4.47, 5.34, 4.86, 0.0], [99.67, 2.53, 2.12, 6.47, 3.33, 0.0], [138.33, 3.02, 1.37, 8.12, 0.0], [183.32, 3.51, 1.05, 8.34, 0.85, 0.0], [240.32, 4.01, 0.68, 9.49, 0.0], [306.18, 4.51, 0.52, 9.53, 0.95, 0.0]], "hardest_pull_eV_per_Å": 5.08, "at_a_rise_of_Å": 1.6, "as_HfF₄_comes_clear": {"angle_from_the_normal_deg": 43, "kinetic_energy_of_its_sideways_motion_eV": 0.6, "kinetic_energy_of_its_rotation_and_vibration_eV": 1.01, "kinetic_energy_of_the_slab_eV": 2.01, "largest_move_of_an_atom_of_the_slab_Å": 1.68}}, "tests_of_the_method": {"The frozen removal energy in r²SCAN on a shifted 2×2 mesh": {"eV": 20.88, "difference_eV": 0.04, "difference_%": 0.2}, "The whole search in PBEsol, on the slab relaxed in it at the same lattice": {"eV": 11.34, "difference_eV": -0.83, "difference_%": -6.9, "between_eV": [11.03, 11.64]}, "The whole search in RPBE, on the slab relaxed in it at the same lattice": {"eV": 8.73, "difference_eV": -3.44, "difference_%": -28.3, "between_eV": [8.698, 9.176]}}, "structure": {"about": "In Å, with atoms counted from 0.", "cell": [[10.179, 0.0, 0.0], [0.0, 10.368, 0.0], [0.0, 0.0, 24.9]], "symbols": ["O", "O", "O", "O", "O", "O", "O", "O", "Hf", "Hf", "Hf", "Hf", "Hf", "Hf", "Hf", "Hf", "O", "O", "O", "O", "O", "O", "O", "O", "O", "O", "O", "O", "O", "O", "O", "O", "Hf", "Hf", "Hf", "Hf", "Hf", "Hf", "Hf", "Hf", "O", "O", "O", "O", "O", "O", "O", "O", "O", "O", "O", "O", "O", "O", "O", "O", "Hf", "Hf", "Hf", "Hf", "Hf", "Hf", "Hf", "Hf", "O", "O", "O", "O", "O", "O", "O", "O", "O", "O", "O", "O", "O", "O", "O", "O", "Hf", "Hf", "Hf", "Hf", "Hf", "Hf", "Hf", "Hf", "O", "F", "F", "F", "O", "F", "F", "F", "F", "F", "F", "F", "F", "F"], "positions": [[4.043, 3.686, 2.0], [4.043, 8.87, 2.0], [9.132, 3.686, 2.0], [9.132, 8.87, 2.0], [1.29, 1.035, 2.263], [1.29, 6.219, 2.263], [6.38, 1.035, 2.263], [6.38, 6.219, 2.263], [2.806, 4.949, 2.895], [2.806, 10.134, 2.895], [7.896, 4.949, 2.895], [7.896, 10.134, 2.895], [0.106, 2.399, 3.099], [0.106, 7.583, 3.099], [5.196, 2.399, 3.099], [5.196, 7.583, 3.099], [1.55, 3.67, 3.667], [1.55, 8.854, 3.667], [6.64, 3.67, 3.667], [6.64, 8.854, 3.667], [3.633, 1.3, 3.998], [3.633, 6.484, 3.998], [8.723, 1.3, 3.998], [8.723, 6.484, 3.998], [3.928, 3.976, 4.56], [3.927, 9.168, 4.569], [9.004, 3.981, 4.574], [9.006, 9.165, 4.579], [0.855, 1.614, 5.009], [0.855, 6.803, 5.007], [5.944, 1.617, 5.015], [5.947, 6.803, 5.006], [2.484, 2.802, 5.438], [2.481, 7.992, 5.443], [7.561, 2.815, 5.461], [7.559, 8.003, 5.465], [4.752, 0.219, 5.833], [4.761, 5.397, 5.816], [9.829, 0.227, 5.825], [9.822, 5.417, 5.815], [1.239, 4.189, 6.238], [1.244, 9.379, 6.248], [6.345, 4.186, 6.278], [6.348, 9.39, 6.275], [3.176, 1.29, 6.74], [3.178, 6.463, 6.722], [8.251, 1.29, 6.765], [8.246, 6.468, 6.741], [3.599, 3.813, 7.098], [3.594, 8.997, 7.11], [8.697, 3.813, 7.134], [8.695, 8.998, 7.142], [0.402, 0.944, 7.692], [0.401, 6.132, 7.683], [5.513, 0.961, 7.714], [5.527, 6.139, 7.67], [2.047, 4.94, 8.006], [2.041, 10.11, 8.045], [7.205, 4.987, 8.077], [7.197, 10.154, 8.084], [4.301, 2.38, 8.463], [4.33, 7.55, 8.443], [9.377, 2.372, 8.501], [9.399, 7.568, 8.524], [0.847, 3.523, 8.876], [0.867, 8.713, 8.885], [5.9, 3.616, 8.906], [5.936, 8.75, 8.848], [2.725, 1.271, 9.386], [2.742, 6.451, 9.34], [7.793, 1.355, 9.451], [7.854, 6.489, 9.421], [3.161, 3.928, 9.629], [3.222, 9.084, 9.664], [8.285, 3.955, 9.697], [8.27, 9.181, 9.719], [5.036, 1.709, 10.386], [5.089, 6.815, 10.331], [0.038, 1.569, 10.371], [0.033, 6.776, 10.379], [1.684, 2.756, 10.637], [1.712, 7.905, 10.743], [6.726, 2.846, 10.638], [6.667, 8.123, 10.709], [3.904, 0.1, 10.985], [3.759, 5.433, 10.956], [8.953, 0.244, 11.274], [8.928, 5.459, 11.216], [2.595, 6.609, 11.904], [9.551, 5.92, 12.941], [0.292, 4.068, 11.383], [7.922, 9.025, 12.162], [5.442, 9.442, 11.469], [9.626, 0.773, 12.963], [10.482, -1.119, 11.421], [2.667, -1.107, 12.095], [2.615, 1.421, 11.95], [7.287, 6.529, 11.88], [2.72, 3.915, 12.035], [7.774, 3.885, 12.096], [5.37, 4.231, 11.513], [7.324, 1.346, 11.928]], "held_atoms": [0, 1, 2, 3, 4, 5, 6, 7, 8, 9, 10, 11, 12, 13, 14, 15, 16, 17, 18, 19, 20, 21, 22, 23], "kicked_atoms": [86, 93], "direction_of_the_kick": [0, 0, 1], "moves_of_over_0.2_Å_by_the_end_of_the_trial_at_12.41_eV": {"O 40": [-0.07, -0.02, 0.27], "O 48": [-0.19, -0.08, 0.22], "O 53": [-0.1, -0.09, 0.28], "Hf 56": [-0.18, -0.22, 0.41], "O 64": [-0.03, -0.37, 0.34], "O 68": [-0.01, -0.17, 0.23], "O 72": [0.14, 0.01, 0.19], "O 75": [-0.13, -0.19, -0.02], "O 76": [0.16, -0.24, 0.0], "O 78": [0.35, 0.08, 1.64], "O 79": [-0.17, 0.09, 0.29], "Hf 80": [0.05, -0.04, 0.73], "Hf 81": [-0.01, -0.22, 0.02], "Hf 83": [-0.06, -0.12, -0.18], "Hf 85": [0.13, -0.12, 0.23], "Hf 86": [1.23, 1.16, 4.93], "Hf 87": [-0.01, -0.08, 0.2], "F 89": [-0.24, -0.1, 0.27], "F 90": [0.33, 0.36, -0.04], "F 91": [2.14, 2.28, 5.85], "F 93": [1.6, 2.16, 3.61], "F 94": [0.65, 1.29, 3.68], "F 95": [-0.34, 0.01, -0.19], "F 96": [0.65, -0.09, 0.35], "F 98": [0.43, -0.01, 0.53], "F 99": [0.2, -0.39, -0.03], "F 100": [0.22, -0.02, 0.17], "F 101": [1.15, -0.01, 3.43]}}, "run_times": ["r²SCAN relaxation in VASP (102 atoms): 630 s on 32 vCPUs (Intel Xeon).", "single point in VASP (r²SCAN), 8 runs (97 to 102 atoms): 69 to 2,193 s each on 32 vCPUs (AMD EPYC).", "single points of a free atom or molecule in VASP, in several spin states (r²SCAN), 5 runs (2 to 5 atoms): 144 to 775 s each on 16 vCPUs (AMD EPYC, Intel Xeon).", "a leg of a r²SCAN trajectory in VASP, 15 runs (102 atoms): 204 to 5,200 s each on 32 vCPUs (AMD EPYC, Intel Xeon).", "PBEsol relaxation in VASP (102 atoms): 305 s on 32 vCPUs (AMD EPYC).", "a leg of a PBEsol trajectory in VASP, 5 runs (102 atoms): 567 to 4,534 s each on 32 vCPUs (AMD EPYC, Intel Xeon).", "single point in VASP (PBEsol), 3 runs (97 atoms): 143 to 206 s each on 32 vCPUs (AMD EPYC).", "single points of a free atom or molecule in VASP, in several spin states (PBEsol), 3 runs (5 atoms): 80 to 320 s each on 16 vCPUs (AMD EPYC).", "RPBE relaxation in VASP (102 atoms): 466 s on 32 vCPUs (AMD EPYC).", "a leg of a RPBE trajectory in VASP, 4 runs (102 atoms): 626 to 4,651 s each on 32 vCPUs (AMD EPYC, Intel Xeon).", "single point in VASP (RPBE), 3 runs (97 atoms): 147 to 237 s each on 32 vCPUs (AMD EPYC).", "single points of a free atom or molecule in VASP, in several spin states (RPBE), 3 runs (5 atoms): 185 to 206 s each on 16 vCPUs (AMD EPYC).", "single points in VASP (r²SCAN, r²SCAN+rVV10, PBEsol, RPBE), 2 runs (100 to 102 atoms): 185 to 1,009 s each on 32 vCPUs (AMD EPYC).", "single points of a free atom or molecule in VASP, in several spin states (r²SCAN, r²SCAN+rVV10, PBEsol, RPBE) (2 atoms): 196 s on 16 vCPUs (AMD EPYC).", "r²SCAN single point in VASP, with Bader's charges by critic2 (102 atoms): 171 s on 32 vCPUs (AMD EPYC).", "single points in VASP (r²SCAN, HSE06), 2 runs (100 to 102 atoms): 925 to 2,767 s each on 32 vCPUs (AMD EPYC).", "single points of a free atom or molecule in VASP, in several spin states (r²SCAN, HSE06) (2 atoms): 220 s on 16 vCPUs (AMD EPYC)."]}